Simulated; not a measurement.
{"formula": "Sr2InSnO6", "space_group": "P2_1/c", "property": "orbital make-up of the electronic states", "method": {"name": "r²SCAN, with Löwdin's projections of the states", "program": "our DFT code", "known_error": "In our tests on 61 crystals, our DFT code and VASP agreed within 0.05 eV on a centre and 1 point on a share nine times in ten, but another choice of orbitals often changes a share by 10 to 60% of itself, and typically moves a centre by 0.1 eV, or by 0.3 for an early metal's d and 0.7 for a metal's p."}, "notes": ["Our DFT code projects the states on free atoms' orbitals, made orthogonal by Löwdin's method, and our own script averages over energy, so counts and shares are approximate.", "A shell's centre is the mean energy of the middle 80% of its filled states, over all its element's atoms, and its marks are the means around their 10% and 90% points. Its count includes its share of the bonds, so a formally empty shell has one too.", "What a shell has below the lowest energy that is counted, as in the 2s bands of N, O and F, is left out, so its count can be short.", "Energies are from the Fermi level, and states are counted down to −12 eV, or −17 for In 5s and Sn 5s. A shell may have gaps between its marks, so its centre is a mean and needn't be a level. Weight in a distant band can pull a mark far out, and the centre too.", "Densities of states are of both spins, and are converged to about 5%, except beside narrow peaks and in dips. Those at the Fermi level are averaged over about 0.1 eV, so beside a steep edge they take in its tail.", "The rest of the states lies in shells that aren't named, such as most elements' outer s, or in no orbital, as between the atoms. Most metals' empty p shells aren't projected on, so their neighbours' counts and shares take in part of that weight.", "The empty d shell of Sr is projected on for the shares, and not for the counts.", "The d shell of Sr is wide enough to take in part of the neighbours' states, so its weight at the Fermi level can be too high.", "These states are calculated without spin–orbit coupling, which would split In 5p and Sn 5p.", "The remaining notes are on the crystal's structure and ground state.", "r²SCAN can give a metal moments that are too large, or that the real one lacks, and can choose the wrong order."], "caution": "The crystal's structure or ground state is in some doubt; see the notes after the results.", "structure": {"cell": {"a": 5.821, "b": 5.791, "c": 10.021, "beta": 125.23}, "sites": [["Sr", "4e", 0.2417, 0.0327, 0.7489], ["In", "2a", 0, 0, 0], ["Sn", "2d", 0.5, 0, 0.5], ["O", "4e", 0.1808, 0.2102, 0.46], ["O", "4e", 0.2475, 0.7221, 0.457], ["O", "4e", 0.3334, 0.0199, 0.2556]], "relaxed_in": "r²SCAN", "starting_structure": "a calculated one from the Alexandria database"}, "values": {"filled_shells": {"In 5s": {"electrons_per_atom": 0.5, "centre_eV": -5.05, "lower_mark_eV": -10.5, "upper_mark_eV": -2.6}, "In 5p": {"electrons_per_atom": 0.7, "centre_eV": -2.76, "lower_mark_eV": -4.6, "upper_mark_eV": -1.3}, "Sn 5s": {"electrons_per_atom": 0.6, "centre_eV": -5.92, "lower_mark_eV": -7.8, "upper_mark_eV": -4.2}, "Sn 5p": {"electrons_per_atom": 0.9, "centre_eV": -3.23, "lower_mark_eV": -4.7, "upper_mark_eV": -1.7}, "O 2p": {"electrons_per_atom": 5.1, "centre_eV": -1.43, "lower_mark_eV": -4.0, "upper_mark_eV": -0.3}}, "states_at_the_fermi_level_per_eV_per_atom": 0.67, "mean_states_per_eV_per_atom_in_ranges_from_the_fermi_level": {"−1.5 to 0 eV": 1.23, "−0.3 to 0 eV": 1.03, "0 to 0.3 eV": 0.34, "0 to 1.5 eV": 0.067}, "shares_at_the_fermi_level_percent": {"O 2p": 95, "Sr 4d": 2, "the rest": 3}, "states_at_the_fermi_level_per_eV_per_atom_of_its_element": {"Sr 4d": 0.057, "In 5s": 0.006, "In 5p": 0.01, "Sn 5s": 0.003, "Sn 5p": 0.007, "O 2p": 1.05}}, "ground_state": {"method": "r²SCAN", "program": "our DFT code", "energy_above_hull_meV_per_atom": 104, "magnetic_order": "ferromagnetic"}, "notes_on_the_results": {"notes": ["Within 1.5 eV of the Fermi level the density of states, per eV and atom and averaged over about 0.1 eV, is highest (1.73) at −0.40 eV. It stays above half of that from −1.23 to −0.08 eV. Within 1.5 eV of the Fermi level it is lowest (0.000) at the upper end of that range.", "The remaining notes are on the crystal's structure and ground state.", "The crystal's carriers and moments are those of holes in its anions' p bands. A functional without exact exchange spreads such holes too far, and so can a hybrid on the same symmetric structure. A real crystal would probably trap them, on single anions or in bonds between two, and not be a magnetic metal."]}, "run_times": {"this_property": ["Our DFT code, r²SCAN single point with density of states, 2 runs (20 atoms, 180 k-points, 1,056-point k-mesh for the density of states, spin-polarised): 2.3 to 2.7 min each on 16 vCPUs (AMD EPYC).", "Of these, the runs added for the analysis of the shells (methods run: r²SCAN) used 43 vCPU-minutes.", "Of these, the runs added for the analysis of the Fermi level (methods run: r²SCAN) used 36 vCPU-minutes.", "A calculation may also rest on runs that weren't added for it."]}}